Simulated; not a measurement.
{"material": "amorphous SiO₂/largely crystalline HfO₂ with an oxide layer of 50% Ce and 50% Te", "family": "dipole layers between amorphous silica and largely crystalline hafnia", "design": {"dopant": "Ce", "codopant": "Te", "share": 50}, "added_cations_1e14_per_cm2": {"Ce": 3.63, "Te": 3.63}, "method": "Learned potentials made this structure. NEP89 quenched the two films, and PET-MAD relaxed them, and then, with every mass set to 25 u, melted the middle of the stack at 5000 K, held it at 3200 K for 4.5 ps, cooled it to 1400 K in 9 ps and then to 100 K, and relaxed it. r²SCAN at 500 eV (PAW, Γ point, dipole correction) then relaxed it for up to 12 steps, towards 0.12 eV/Å. Atoms tagged 0 stayed where the potentials put them, and those tagged 2 moved as one body. The undoped stacks' and crystalline oxides' values were calculated beforehand in the DFT code, with the same PAW files. A threshold shift is the vacuum step of a blank, which is the same stack with a layer of HfO₂, less this stack's.", "check_against_measurements": "This method missed its check: for six elements, differences between mean shifts were 0.32 V off, where 0.25 was allowed and predicting no change gives 0.44. That supports a large change's direction, and not its size. The other quantities are unchecked. No measured shift was compared for Ce. No measured shift was compared for Te.", "limits": "There is no silicon channel, gate metal or fixed charge, and the layer was put at the interface by hand. The potentials have no explicit long-range electrostatics. PET-MAD's energies favour large dipoles more than r²SCAN's do, so it probably exaggerates differences between layers. The slab's free faces can set its gap. The melt's height is fixed by an assumed volume for each oxide, which the added thickness mostly repeats.", "note": "This is one small glass. Its step scatters from glass to glass by 0.6 to 1.2 V, depending on the layer, so only the mean of many is a prediction. A state's shares are as the DFT code divides it among the atoms, and another division would give other shares.", "zero_of_the_shifts": "The blank only adds HfO₂ to HfO₂, which should shift nothing, yet its vacuum step lies 0.26 ± 0.05 V from that of the stack with no layer, for an unknown cause. So the zero of these shifts is unsure by about that much, and those from the blank were mostly more negative than the measured ones.", "threshold_shift_of_all_cells_V": {"mean": -0.607, "standard_error": 0.07, "cells": 121, "mean_from_the_stack_with_no_layer": -0.352}, "r2SCAN": {"vacuum_step_hafnia_less_silica_eV": -1.077, "slab_gap_eV": 1.253, "highest_filled_state_shares": {"Si": 0.0, "O": 0.95, "Hf": 0.05, "Ce": 0.0, "Te": 0.0}, "lowest_empty_state_shares": {"Si": 0.0, "O": 0.04, "Hf": 0.0, "Ce": 0.95, "Te": 0.0}, "threshold_shift_V": -0.945, "largest_force_left_eV_per_angstrom": 0.03, "dopants": {"Ce": {"effective_coordination_number": 5.31, "oxygen_bond_angstrom": 2.255, "share_of_its_oxygens_on_Si": 0.3, "share_of_its_oxygens_on_Hf": 0.45}, "Te": {"effective_coordination_number": 3.01, "oxygen_bond_angstrom": 1.89, "share_of_its_oxygens_on_Si": 0.25, "share_of_its_oxygens_on_Hf": 0.33}}, "Si_O_Si_bridges": 40, "oxygens_on_one_Si": 16, "O_O_bonds": 0}, "structure_from_the_learned_potentials": {"cell_angstrom": [10.5, 10.5, 30.0], "elements": "Si O Si O Si O Si Si O O O Si O Si O O O Si O O O O Si O Si O O O O Si O O O O O O Si Si Si Si Si O O O O O Si O O O O O O O O O Si O O O Si Si O O O Si O Si O O Si Si O O Hf Hf O O Hf O Hf O O O O Hf Hf O Hf O Hf O O Hf O O O O O Hf O Hf O O O O Hf O O O O Hf O O Hf O O Hf Hf O O Hf O Hf Hf O Hf O O O Hf O O O Hf O O O O O O Hf Hf O Ce O O O O O O O Te O O O Te Ce O O O O Ce O Ce O Te Te", "tags": "010100001111110111111101100110010010111010000111100000100001010011010010121221122121122112221112211121211111221211112211122212121221221222121222111111111111111111111111", "positions_angstrom": [[3.743, 9.258, 7.382], [4.402, 3.227, 11.298], [0.996, 9.025, 6.54], [3.805, 0.934, 10.328], [5.669, 6.847, 7.548], [3.729, 0.395, 7.596], [1.188, 6.043, 6.221], [9.689, 3.949, 5.99], [1.91, 5.416, 11.482], [3.928, 9.748, 18.88], [8.541, 8.679, 13.339], [8.617, 0.359, 9.136], [3.49, 4.527, 13.701], [1.399, 3.991, 10.873], [6.398, 7.084, 8.973], [7.984, 7.474, 11.038], [6.87, 2.304, 11.778], [6.366, 5.553, 13.747], [0.085, 4.422, 10.016], [8.388, 9.137, 8.997], [6.072, 4.66, 12.446], [6.188, 1.363, 16.252], [3.985, 4.706, 6.342], [10.133, 6.676, 12.29], [3.094, 10.498, 11.418], [5.349, 4.508, 5.417], [6.988, 3.467, 7.25], [8.81, 0.726, 10.712], [4.054, 9.262, 11.895], [10.188, 5.199, 8.655], [9.614, 4.097, 7.617], [3.413, 3.224, 16.214], [8.946, 6.193, 8.94], [3.477, 3.138, 6.581], [1.271, 3.041, 12.171], [4.702, 2.614, 8.663], [5.61, 3.124, 12.359], [1.156, 6.834, 11.73], [3.816, 2.51, 10.003], [4.295, 1.884, 7.278], [7.715, 0.926, 11.92], [2.595, 9.152, 6.233], [4.532, 5.652, 7.593], [8.241, 4.316, 5.284], [0.747, 9.041, 8.151], [2.384, 3.25, 9.794], [0.39, 5.931, 17.388], [1.12, 7.514, 10.254], [2.725, 0.844, 12.731], [8.18, 1.117, 6.246], [0.695, 7.567, 5.874], [9.844, 1.242, 8.256], [0.072, 10.287, 6.052], [0.232, 5.026, 5.404], [1.804, 9.9, 10.612], [2.716, 5.594, 5.817], [6.854, 4.629, 6.099], [5.634, 1.477, 6.466], [7.288, 1.22, 8.657], [6.595, 10.266, 11.599], [9.772, 1.103, 6.604], [8.654, 7.299, 12.531], [5.046, 8.304, 7.045], [3.22, 8.6, 8.775], [7.817, 6.232, 13.438], [7.98, 7.502, 9.412], [6.85, 6.189, 6.609], [1.724, 8.772, 9.438], [0.929, 5.877, 7.832], [10.278, 2.436, 5.806], [2.985, 4.391, 17.303], [7.044, 1.832, 7.161], [9.57, 8.183, 20.999], [3.07, 3.09, 22.703], [5.384, 3.051, 15.718], [1.821, 6.582, 24.289], [5.925, 4.837, 24.713], [10.08, 2.595, 16.215], [6.992, 1.662, 18.138], [0.675, 4.833, 24.716], [1.822, 3.085, 24.289], [5.533, 8.185, 17.392], [8.32, 3.084, 22.704], [6.473, 2.714, 19.898], [4.768, 6.559, 19.338], [9.733, 8.332, 23.185], [7.072, 3.085, 24.29], [7.092, 4.995, 20.698], [3.116, 6.438, 20.595], [0.677, 8.333, 24.71], [4.484, 8.337, 23.185], [5.599, 10.086, 22.9], [9.532, 4.797, 21.007], [2.824, 3.165, 20.572], [8.402, 0.526, 17.093], [0.677, 1.335, 24.712], [8.319, 6.588, 22.703], [1.721, 1.391, 14.999], [4.375, 4.703, 21.045], [8.284, 9.951, 20.589], [3.118, 4.838, 24.661], [8.456, 6.438, 20.388], [0.347, 6.581, 22.9], [6.103, 3.604, 17.569], [4.281, 8.389, 21.081], [1.857, 4.883, 20.677], [0.479, 8.393, 19.399], [1.367, 9.598, 17.998], [0.35, 3.085, 22.899], [3.068, 10.084, 22.702], [6.723, 10.446, 19.362], [9.734, 4.833, 23.186], [1.789, 1.52, 19.899], [3.62, 5.766, 16.67], [5.501, 8.553, 19.474], [7.167, 8.136, 20.505], [8.369, 1.338, 24.661], [1.82, 10.083, 24.286], [2.906, 10.407, 20.497], [4.103, 1.434, 21.107], [1.665, 8.845, 20.843], [9.734, 1.335, 23.186], [5.926, 1.335, 24.715], [7.07, 6.586, 24.288], [8.322, 3.157, 20.61], [3.119, 8.335, 24.66], [5.674, 4.65, 19.328], [3.118, 1.337, 24.654], [8.794, 2.454, 18.729], [8.366, 4.836, 24.658], [4.484, 4.836, 23.186], [3.649, 3.89, 18.737], [8.369, 8.336, 24.661], [8.318, 10.086, 22.704], [2.543, 2.72, 13.682], [5.598, 3.085, 22.901], [3.069, 6.585, 22.703], [5.927, 8.338, 24.712], [5.213, 6.668, 14.063], [0.345, 10.084, 22.9], [1.987, 7.525, 12.926], [4.486, 1.335, 23.184], [7.072, 10.085, 24.29], [5.598, 6.587, 22.898], [7.991, 10.084, 15.106], [10.32, 10.148, 15.619], [6.555, 4.503, 14.976], [2.165, 7.183, 18.937], [10.08, 6.576, 18.716], [5.892, 9.624, 14.245], [1.387, 4.63, 17.635], [4.919, 2.469, 13.714], [6.825, 6.898, 16.758], [9.633, 5.334, 16.456], [1.188, 6.995, 16.456], [1.195, 4.3, 14.662], [1.25, 10.164, 14.34], [2.969, 8.296, 17.245], [9.634, 9.944, 19.147], [8.119, 8.182, 16.46], [7.264, 6.173, 18.503], [2.612, 9.209, 15.278], [2.915, 6.243, 14.441], [9.09, 1.309, 21.121], [10.383, 0.972, 17.685], [8.336, 0.913, 13.408], [5.807, 8.825, 12.568], [9.872, 4.024, 15.07]]}, "structure_after_r2SCAN": {"cell_angstrom": [10.5, 10.5, 30.0], "elements": "Si O Si O Si O Si Si O O O Si O Si O O O Si O O O O Si O Si O O O O Si O O O O O O Si Si Si Si Si O O O O O Si O O O O O O O O O Si O O O Si Si O O O Si O Si O O Si Si O O Hf Hf O O Hf O Hf O O O O Hf Hf O Hf O Hf O O Hf O O O O O Hf O Hf O O O O Hf O O O O Hf O O Hf O O Hf Hf O O Hf O Hf Hf O Hf O O O Hf O O O Hf O O O O O O Hf Hf O Ce O O O O O O O Te O O O Te Ce O O O O Ce O Ce O Te Te", "tags": "010100001111110111111101100110010010111010000111100000100001010011010010121221122121122112221112211121211111221211112211122212121221221222121222111111111111111111111111", "positions_angstrom": [[3.743, 9.258, 7.382], [4.377, 3.228, 11.273], [0.996, 9.025, 6.54], [3.903, 0.889, 10.308], [5.669, 6.847, 7.548], [3.729, 0.395, 7.596], [1.188, 6.043, 6.221], [9.689, 3.949, 5.99], [1.992, 5.382, 11.361], [4.285, 9.773, 18.669], [8.856, 8.709, 13.241], [8.618, 0.342, 9.097], [3.591, 4.528, 13.585], [1.413, 3.945, 10.84], [6.398, 7.084, 8.973], [8.065, 7.552, 10.987], [6.894, 2.332, 11.608], [6.422, 5.579, 13.595], [0.093, 4.402, 10.003], [8.38, 9.136, 8.906], [6.139, 4.7, 12.278], [6.426, 1.343, 16.119], [3.985, 4.706, 6.342], [10.176, 6.532, 12.191], [3.145, 10.486, 11.388], [5.349, 4.508, 5.417], [6.988, 3.467, 7.25], [8.823, 0.667, 10.672], [4.052, 9.231, 11.92], [10.188, 5.199, 8.655], [9.614, 4.097, 7.617], [3.613, 3.22, 16.069], [8.946, 6.193, 8.94], [3.477, 3.138, 6.581], [1.298, 3.055, 12.181], [4.702, 2.614, 8.663], [5.664, 3.158, 12.244], [1.198, 6.766, 11.652], [3.817, 2.467, 9.99], [4.295, 1.884, 7.278], [7.698, 0.937, 11.828], [2.595, 9.152, 6.233], [4.532, 5.652, 7.593], [8.241, 4.316, 5.284], [0.747, 9.041, 8.151], [2.352, 3.13, 9.775], [0.643, 5.927, 17.182], [1.123, 7.513, 10.218], [2.804, 0.878, 12.681], [8.18, 1.117, 6.246], [0.695, 7.567, 5.874], [9.844, 1.242, 8.256], [0.072, 10.287, 6.052], [0.232, 5.026, 5.404], [1.834, 9.913, 10.599], [2.716, 5.594, 5.817], [6.854, 4.629, 6.099], [5.634, 1.477, 6.466], [7.288, 1.22, 8.657], [6.555, 10.288, 11.551], [9.772, 1.103, 6.604], [8.78, 7.324, 12.445], [5.046, 8.304, 7.045], [3.22, 8.6, 8.775], [7.838, 6.343, 13.344], [7.995, 7.516, 9.368], [6.85, 6.189, 6.609], [1.729, 8.779, 9.432], [0.929, 5.877, 7.832], [10.278, 2.436, 5.806], [3.246, 4.417, 17.152], [7.044, 1.832, 7.161], [9.951, 8.253, 20.784], [3.453, 3.142, 22.495], [5.596, 3.024, 15.594], [2.204, 6.634, 24.081], [6.308, 4.889, 24.505], [9.947, 2.543, 15.763], [7.31, 1.708, 17.968], [1.058, 4.885, 24.507], [2.205, 3.136, 24.081], [5.874, 8.223, 17.182], [8.702, 3.136, 22.495], [6.852, 2.769, 19.711], [5.097, 6.614, 19.13], [10.116, 8.384, 22.977], [7.454, 3.137, 24.082], [7.465, 5.043, 20.492], [3.452, 6.495, 20.394], [1.06, 8.385, 24.501], [4.867, 8.388, 22.977], [5.982, 10.138, 22.691], [9.907, 4.849, 20.793], [3.176, 3.201, 20.398], [8.658, 0.486, 16.942], [1.06, 1.387, 24.504], [8.702, 6.64, 22.494], [1.892, 1.321, 15.001], [4.741, 4.756, 20.839], [8.668, 10.011, 20.386], [3.501, 4.89, 24.453], [8.819, 6.49, 20.21], [0.73, 6.633, 22.691], [6.386, 3.634, 17.384], [4.673, 8.465, 20.873], [2.23, 4.94, 20.496], [0.831, 8.446, 19.18], [1.724, 9.63, 17.749], [0.732, 3.137, 22.691], [3.451, 10.136, 22.493], [7.086, 10.492, 19.188], [10.117, 4.885, 22.978], [2.164, 1.547, 19.749], [3.884, 5.775, 16.499], [5.884, 8.592, 19.282], [7.546, 8.187, 20.302], [8.752, 1.39, 24.453], [2.203, 10.135, 24.078], [3.295, 10.444, 20.322], [4.495, 1.477, 20.889], [2.065, 8.833, 20.601], [10.117, 1.387, 22.977], [6.309, 1.387, 24.506], [7.453, 6.637, 24.08], [8.708, 3.208, 20.402], [3.502, 8.387, 24.452], [6.024, 4.705, 19.151], [3.501, 1.388, 24.446], [9.149, 2.483, 18.495], [8.748, 4.888, 24.45], [4.867, 4.888, 22.978], [3.961, 3.941, 18.555], [8.752, 8.387, 24.453], [8.701, 10.138, 22.496], [2.645, 2.751, 13.661], [5.981, 3.137, 22.692], [3.452, 6.637, 22.494], [6.31, 8.39, 24.504], [5.262, 6.679, 13.924], [0.728, 10.136, 22.691], [1.993, 7.486, 12.846], [4.869, 1.387, 22.975], [7.455, 10.137, 24.082], [5.981, 6.639, 22.69], [8.171, 10.056, 14.957], [10.529, 10.069, 15.511], [6.683, 4.503, 14.784], [2.498, 7.209, 18.696], [10.407, 6.633, 18.51], [6.075, 9.483, 14.144], [1.642, 4.632, 17.47], [5.06, 2.478, 13.62], [7.112, 6.894, 16.566], [9.848, 5.306, 16.324], [1.443, 6.953, 16.213], [1.329, 4.27, 14.603], [1.448, 10.129, 14.229], [3.335, 8.348, 17.084], [10.013, 10.013, 18.928], [8.408, 8.156, 16.251], [7.581, 6.227, 18.3], [2.829, 9.134, 15.074], [2.986, 6.25, 14.346], [9.474, 1.362, 20.9], [10.648, 0.993, 17.368], [8.318, 0.956, 13.312], [5.836, 8.778, 12.451], [9.965, 4.106, 14.828]]}, "run_times": ["melt and quench of 2 cells with the learned potential PET-MAD, 64 runs (168 atoms): 3,313 to 7,117 s each on 4 vCPUs (AMD EPYC).", "r²SCAN relaxation, 127 runs (168 atoms): 425 to 18,325 s each on 16 vCPUs (AMD EPYC, Intel Xeon).", "HSE06 single point, 4 runs (168 atoms): 764 to 3,109 s each on 16 vCPUs (AMD EPYC, Intel Xeon)."]}